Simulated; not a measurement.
{"series": "Ions by the loss of Me from SnMe2(OMe)ₙ, in the gas", "what_changes": "the number of OMe ligands, n", "about": "These values are gathered from the members' own records, and the series may have further members that aren't given here. A pair of members is compared in the methods that have both. The methods disagree on it if two put it in opposite orders, each by more than any stated margin, and it's otherwise too close to tell if one is within that margin. Signs are counted likewise. A percentage is null where the mean size is within the margin. Agreement between methods doesn't show that they're right.", "quantities": [{"quantity": "the threshold at 0 K of dissociative attachment, with the electron on what is lost, in eV", "methods_and_checks": ["A threshold is the least energy that an electron has to bring for the parts at rest, with no barrier or resonance calculated, and a negative one means that the step gives out energy. Single points in PySCF, in a triple-zeta basis with diffuse functions (quadruple zeta for CCSD(T)), on ωB97X-D3(BJ) structures, with a shared spin–orbit shift and, unless the value is vertical, zero-point energy. A member may never have been made. Each ion has the lowest form that any start reached. Other isomers weren't searched for, and may lie lower. Thresholds of attachment aren't checked against measurements."], "members": [{"member": "e⁻ + SnMe2 → SnMe + CH3⁻", "ωB97M-V": 2.31, "PBE0-D3(BJ)": 2.37, "r²SCAN-D4": 2.29, "B2GP-PLYP-D3(BJ)": 2.36, "CCSD(T)": 2.31}, {"member": "e⁻ + SnMe2(OMe) → SnMe(OMe) + CH3⁻", "ωB97M-V": 1.2, "PBE0-D3(BJ)": 1.35, "r²SCAN-D4": 1.32, "B2GP-PLYP-D3(BJ)": 1.18, "CCSD(T)": 1.15}, {"member": "e⁻ + SnMe2(OMe)2 → SnMe(OMe)2 + CH3⁻", "ωB97M-V": 2.86, "PBE0-D3(BJ)": 2.85, "r²SCAN-D4": 2.68, "B2GP-PLYP-D3(BJ)": 2.88, "CCSD(T)": 2.9}], "agreement": {"margin": 0.05, "all methods": {"on_each_member's_sign": {"agree": 3, "disagree": 0}, "on_each_pair's_order": {"agree": 3, "disagree": 0}}, "PBE0-D3(BJ) against ωB97M-V": {"on_each_member's_sign": {"agree": 3, "disagree": 0}, "on_each_pair's_order": {"agree": 3, "disagree": 0}, "mean_difference": 0.0667, "mean_absolute_difference_as_percent_of_the_mean_size": 3.5, "mean_absolute_difference_in_changes_between_members_as_percent_of_their_mean_size": 9.6}, "r²SCAN-D4 against ωB97M-V": {"on_each_member's_sign": {"agree": 3, "disagree": 0}, "on_each_pair's_order": {"agree": 3, "disagree": 0}, "mean_difference": -0.0267, "mean_absolute_difference_as_percent_of_the_mean_size": 5.0, "mean_absolute_difference_in_changes_between_members_as_percent_of_their_mean_size": 18.1}, "B2GP-PLYP-D3(BJ) against ωB97M-V": {"on_each_member's_sign": {"agree": 3, "disagree": 0}, "on_each_pair's_order": {"agree": 3, "disagree": 0}, "mean_difference": 0.0167, "mean_absolute_difference_as_percent_of_the_mean_size": 1.4, "mean_absolute_difference_in_changes_between_members_as_percent_of_their_mean_size": 4.2}, "CCSD(T) against ωB97M-V": {"on_each_member's_sign": {"agree": 3, "disagree": 0}, "on_each_pair's_order": {"agree": 3, "disagree": 0}, "mean_difference": -0.00333, "mean_absolute_difference_as_percent_of_the_mean_size": 1.4, "mean_absolute_difference_in_changes_between_members_as_percent_of_their_mean_size": 5.4}}}, {"quantity": "the threshold at 0 K of dissociative ionisation, in eV", "methods_and_checks": ["A threshold is the least energy that an electron has to bring for the parts at rest, with no barrier or resonance calculated, and a negative one means that the step gives out energy. Single points in PySCF, in a triple-zeta basis with diffuse functions (quadruple zeta for CCSD(T)), on ωB97X-D3(BJ) structures, with a shared spin–orbit shift and, unless the value is vertical, zero-point energy. A member may never have been made. Each ion has the lowest form that any start reached. Other isomers weren't searched for, and may lie lower. The check that follows covers only the members that are marked as within it. On 16 measured thresholds of dissociative ionisation (of halomethanes, three hydrides and three carbonyls), ωB97M-V is off by a mean of 0.25 eV (2.1%), which passes the limit of 3% that was set beforehand, as do its trends."], "members": [{"member": "e⁻ + SnMe2 → SnMe⁺ + CH3 + 2 e⁻", "ωB97M-V": 9.09, "PBE0-D3(BJ)": 9.08, "r²SCAN-D4": 9.03, "B2GP-PLYP-D3(BJ)": 9.04, "CCSD(T)": 9.14}, {"member": "e⁻ + SnMe2(OMe) → SnMe(OMe)⁺ + CH3 + 2 e⁻", "ωB97M-V": 9.34, "PBE0-D3(BJ)": 9.23, "r²SCAN-D4": 9.07, "B2GP-PLYP-D3(BJ)": 9.17, "CCSD(T)": 9.35}, {"member": "e⁻ + SnMe2(OMe)2 → SnMe(OMe)2⁺ + CH3 + 2 e⁻", "ωB97M-V": 9.92, "PBE0-D3(BJ)": 9.79, "r²SCAN-D4": 9.64, "B2GP-PLYP-D3(BJ)": 9.77, "CCSD(T)": 9.91}], "agreement": {"margin": 0.05, "all methods": {"on_each_member's_sign": {"agree": 3, "disagree": 0}, "on_each_pair's_order": {"agree": 2, "disagree": 0, "too_close_to_tell": 1}}, "PBE0-D3(BJ) against ωB97M-V": {"on_each_member's_sign": {"agree": 3, "disagree": 0}, "on_each_pair's_order": {"agree": 3, "disagree": 0}, "mean_difference": -0.0833, "mean_absolute_difference_as_percent_of_the_mean_size": 0.9, "mean_absolute_difference_in_changes_between_members_as_percent_of_their_mean_size": 14.5}, "r²SCAN-D4 against ωB97M-V": {"on_each_member's_sign": {"agree": 3, "disagree": 0}, "on_each_pair's_order": {"agree": 2, "disagree": 0, "too_close_to_tell": 1}, "mean_difference": -0.203, "mean_absolute_difference_as_percent_of_the_mean_size": 2.2, "mean_absolute_difference_in_changes_between_members_as_percent_of_their_mean_size": 26.5}, "B2GP-PLYP-D3(BJ) against ωB97M-V": {"on_each_member's_sign": {"agree": 3, "disagree": 0}, "on_each_pair's_order": {"agree": 3, "disagree": 0}, "mean_difference": -0.123, "mean_absolute_difference_as_percent_of_the_mean_size": 1.3, "mean_absolute_difference_in_changes_between_members_as_percent_of_their_mean_size": 14.5}, "CCSD(T) against ωB97M-V": {"on_each_member's_sign": {"agree": 3, "disagree": 0}, "on_each_pair's_order": {"agree": 3, "disagree": 0}, "mean_difference": 0.0167, "mean_absolute_difference_as_percent_of_the_mean_size": 0.2, "mean_absolute_difference_in_changes_between_members_as_percent_of_their_mean_size": 7.2}}}, {"quantity": "the threshold at 0 K of dissociative attachment, with the electron on what remains, in eV", "methods_and_checks": ["A threshold is the least energy that an electron has to bring for the parts at rest, with no barrier or resonance calculated, and a negative one means that the step gives out energy. Single points in PySCF, in a triple-zeta basis with diffuse functions (quadruple zeta for CCSD(T)), on ωB97X-D3(BJ) structures, with a shared spin–orbit shift and, unless the value is vertical, zero-point energy. A member may never have been made. Each ion has the lowest form that any start reached. Other isomers weren't searched for, and may lie lower. Thresholds of attachment aren't checked against measurements."], "members": [{"member": "e⁻ + SnMe2 → SnMe⁻ + CH3", "ωB97M-V": 1.54, "PBE0-D3(BJ)": 1.36, "r²SCAN-D4": 1.12, "B2GP-PLYP-D3(BJ)": 1.47, "CCSD(T)": 1.44}, {"member": "e⁻ + SnMe2(OMe) → SnMe(OMe)⁻ + CH3", "ωB97M-V": 0.59, "PBE0-D3(BJ)": 0.56, "r²SCAN-D4": 0.41, "B2GP-PLYP-D3(BJ)": 0.52, "CCSD(T)": 0.53}, {"member": "e⁻ + SnMe2(OMe)2 → SnMe(OMe)2⁻ + CH3", "ωB97M-V": 0.46, "PBE0-D3(BJ)": 0.46, "r²SCAN-D4": 0.24, "B2GP-PLYP-D3(BJ)": 0.41, "CCSD(T)": 0.46}], "agreement": {"margin": 0.05, "all methods": {"on_each_member's_sign": {"agree": 3, "disagree": 0}, "on_each_pair's_order": {"agree": 3, "disagree": 0}}, "PBE0-D3(BJ) against ωB97M-V": {"on_each_member's_sign": {"agree": 3, "disagree": 0}, "on_each_pair's_order": {"agree": 3, "disagree": 0}, "mean_difference": -0.07, "mean_absolute_difference_as_percent_of_the_mean_size": 8.1, "mean_absolute_difference_in_changes_between_members_as_percent_of_their_mean_size": 16.7}, "r²SCAN-D4 against ωB97M-V": {"on_each_member's_sign": {"agree": 3, "disagree": 0}, "on_each_pair's_order": {"agree": 3, "disagree": 0}, "mean_difference": -0.273, "mean_absolute_difference_as_percent_of_the_mean_size": 31.7, "mean_absolute_difference_in_changes_between_members_as_percent_of_their_mean_size": 22.2}, "B2GP-PLYP-D3(BJ) against ωB97M-V": {"on_each_member's_sign": {"agree": 3, "disagree": 0}, "on_each_pair's_order": {"agree": 3, "disagree": 0}, "mean_difference": -0.0633, "mean_absolute_difference_as_percent_of_the_mean_size": 7.3, "mean_absolute_difference_in_changes_between_members_as_percent_of_their_mean_size": 1.9}, "CCSD(T) against ωB97M-V": {"on_each_member's_sign": {"agree": 3, "disagree": 0}, "on_each_pair's_order": {"agree": 3, "disagree": 0}, "mean_difference": -0.0533, "mean_absolute_difference_as_percent_of_the_mean_size": 6.2, "mean_absolute_difference_in_changes_between_members_as_percent_of_their_mean_size": 9.3}}}]}